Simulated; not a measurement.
{"formula": "NiPt", "space_group": "P1", "property": "orbital make-up of the electronic states", "method": {"name": "r²SCAN, with Löwdin's projections of the states", "program": "our DFT code", "known_error": "In our tests on 61 crystals, our DFT code and VASP agreed within 0.05 eV on a centre and 1 point on a share nine times in ten, but another choice of orbitals often changes a share by 10 to 60% of itself, and typically moves a centre by 0.1 eV, or by 0.3 for an early metal's d and 0.7 for a metal's p."}, "notes": ["Our DFT code projects the states on free atoms' orbitals, made orthogonal by Löwdin's method, and our own script averages over energy, so counts and shares are approximate.", "A shell's centre is the mean energy of the middle 80% of its filled states, over all its element's atoms, and its marks are the means around their 10% and 90% points. Its count includes its share of the bonds, so a formally empty shell has one too.", "Energies are from the Fermi level, and states are counted down to −12 eV. A shell may have gaps between its marks, so its centre is a mean and needn't be a level. Weight in a distant band can pull a mark far out, and the centre too.", "Densities of states are of both spins, and are converged to about 5%, except beside narrow peaks and in dips. Those at the Fermi level are averaged over about 0.1 eV, so beside a steep edge they take in its tail.", "The rest of the states lies in shells that aren't named, such as most elements' outer s, or in no orbital, as between the atoms. Most metals' empty p shells aren't projected on, so their neighbours' counts and shares take in part of that weight.", "These states are calculated without spin–orbit coupling, which would split Pt 5d.", "The remaining notes are on the crystal's structure and ground state.", "r²SCAN can give a metal moments that are too large, or that the real one lacks, and can choose the wrong order."], "caution": "The crystal's structure or ground state is in some doubt; see the notes after the results.", "values": {"filled_shells": {"Ni 3d": {"electrons_per_atom": 8.7, "centre_eV": -2.2, "lower_mark_eV": -4.3, "upper_mark_eV": -0.7}, "Pt 5d": {"electrons_per_atom": 9.0, "centre_eV": -3.74, "lower_mark_eV": -6.2, "upper_mark_eV": -0.9}}, "states_at_the_fermi_level_per_eV_per_atom": 0.84, "mean_states_per_eV_per_atom_in_ranges_from_the_fermi_level": {"−1.5 to 0 eV": 1.49, "−0.3 to 0 eV": 0.9, "0 to 0.3 eV": 0.92, "0 to 1.5 eV": 0.64}, "shares_at_the_fermi_level_percent": {"Ni 3d": 57, "Pt 5d": 34, "the rest": 9}, "states_at_the_fermi_level_per_eV_per_atom_of_its_element": {"Ni 3d": 0.95, "Pt 5d": 0.57}}, "structure": {"cell": {"a": 4.612, "b": 5.961, "c": 6.472, "alpha": 111.17, "beta": 90.3, "gamma": 104.93}, "sites": [["Ni", "1a", 0, 0, 0], ["Ni", "1a", 0.0738, 0.7521, 0.581], ["Ni", "1a", 0.158, 0.5134, 0.1659], ["Ni", "1a", 0.321, 1.0031, 0.324], ["Ni", "1a", 0.4014, 0.7596, 0.9226], ["Ni", "1a", 0.5635, 0.2488, 0.0812], ["Pt", "1a", 0.2383, 0.2481, 0.7607], ["Pt", "1a", 0.4787, 0.5015, 0.4901], ["Pt", "1a", 0.6511, 0.9969, 0.6774], ["Pt", "1a", 0.742, 0.7582, 0.2444], ["Pt", "1a", 0.8336, 0.5117, 0.8364], ["Pt", "1a", 0.899, 0.2532, 0.3952]], "relaxed_in": "r²SCAN", "starting_structure": "a calculated one from the Alexandria database"}, "ground_state": {"method": "r²SCAN", "program": "our DFT code", "energy_above_hull_meV_per_atom": 54, "magnetic_order": "ferromagnetic"}, "notes_on_the_results": {"notes": ["Within 1.5 eV of the Fermi level the density of states, per eV and atom and averaged over about 0.1 eV, is highest (2.02) at −1.15 eV. Within 1.5 eV of the Fermi level it is lowest (0.29) at the upper end of that range.", "The remaining notes are on the crystal's structure and ground state.", "The crystal lies 54 meV per atom above another structure of this formula, one from the Materials Project in space group P4/mmm."]}, "run_times": {"this_property": ["Our DFT code, r²SCAN single point with density of states (12 atoms, 336 k-points, 1,980-point k-mesh for the density of states, spin-polarised): 9.7 min on 16 vCPUs (AMD EPYC)."]}}